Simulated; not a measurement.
{"formula": "MgSb2F12", "space_group": "C2", "property": "band gap", "method": {"name": "HSE06, without phonons or spin–orbit coupling, but for the values that name the coupling", "program": "dft"}, "notes": ["The change that spin–orbit coupling makes to the gap is from HSE06 made self-consistent with it."], "caution": "The crystal's structure or ground state is in some doubt; see the notes after the results.", "values": {"band_gap_eV": 6.9, "gap_type": "direct", "valence_top_at": "Γ", "conduction_bottom_at": "Γ", "least_direct_gap_eV": 6.9, "band_gap_with_spin_orbit_eV": 6.89, "least_direct_gap_with_spin_orbit_eV": 6.89}, "structure": {"cell": {"a": 4.894, "b": 8.456, "c": 9.285, "beta": 100.61}, "sites": [["Mg", "2a", 0, 0, 0], ["Sb", "4c", 0.0932, 0.6668, 0.2653], ["F", "4c", 0.0931, 0.8254, 0.8723], ["F", "4c", 0.1255, 0.5188, 0.872], ["F", "4c", 0.1487, 0.1558, 0.8724], ["F", "4c", 0.1986, 0.6712, 0.6326], ["F", "4c", 0.202, 0.3289, 0.6339], ["F", "4c", 0.2149, 0.0009, 0.6329]], "relaxed_in": "r²SCAN+rVV10", "starting_structure": "a guess, made by putting other elements into another crystal's structure, and relaxing or resizing it with learned potentials"}, "ground_state": {"method": "r²SCAN+rVV10", "program": "dft", "energy_above_hull_meV_per_atom": 9, "band_gap_eV": 5.38, "band_gap_with_spin_orbit_eV": 5.39, "magnetic_order": "none"}, "notes_on_the_results": {"notes": ["The remaining notes are on the crystal's structure and ground state.", "The crystal's relaxation began in space group P1 with 15 atoms in the primitive cell, and ended within 0.03 Å of the higher symmetry of space group C2.", "The crystal lies 9 meV per atom above another structure of this formula, one built by analogy with a form of MnSb₂F₁₂, in space group P-1."], "on_the_method": {"known_error": "In our tests on 19 halides to which it gave over 6 eV, HSE06 was 2 eV narrower than the measured gap on average."}}, "run_times": {"this_property": ["HSE06 single point with band energies, 2 runs (15 atoms): 14 s (24 k-points, bands at 1 k-point) and 24 s (32 k-points, bands at 5 k-points) on 16 vCPUs (AMD EPYC).", "HSE06+SOC single point with band energies (15 atoms, 24 k-points, bands at 1 k-point): 91 s on 16 vCPUs (AMD EPYC).", "Together these used 34 vCPU-minutes."]}}